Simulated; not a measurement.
{"formula": "ZrCo2", "space_group": "Fd-3m", "property": "relaxed structure and ground state", "method": {"name": "vdW-DF2", "program": "VASP 6.6.1", "in_general": "The crystal is relaxed with density functional theory in VASP, a plane-wave PAW code, using vdW-DF2, a nonlocal van der Waals functional, with spin. DFT starts from a learned potential's guess (PET-MAD or PET-OMat) where that lies near the starting structure, and from the starting structure too where the guess goes far. A few collinear magnetic orders are tried wherever a moment survives, and the relaxation keeps the starting symmetry unless such an order lowers it. All this is at 0 K, for perfectly ordered crystals, without zero-point energy, spin–orbit coupling or a Hubbard U. VASP gives the energies, forces and stresses, and our own optimiser moves the atoms and the cell, with the stress corrected for the finite cutoff.", "caveats": ["This functional's exchange is a GGA's, which makes a magnetic insulator's gap far too narrow, or closes it. In our test rev-vdW-DF2 gave NiCl₂ 1.0 eV, where HSE06 gave 4.2."]}, "notes": ["This is the lowest state found from seven collinear starts.", "This functional's exchange is a GGA's, which makes a magnetic insulator's gap far too narrow, or closes it. In our test rev-vdW-DF2 gave NiCl₂ 1.0 eV, where HSE06 gave 4.2."], "structure": {"origin_choice": 2, "cell": {"a": 7.042}, "sites": [["Zr", "8a", 0.125, 0.125, 0.125], ["Co", "16d", 0.5, 0.5, 0.5]], "relaxed_in": "vdW-DF2", "starting_structure": "a measured one from the Crystallography Open Database", "before_relaxation": {"space_group": "Fd-3m", "origin_choice": 2, "cell": {"a": 6.933}, "sites": [["Zr", "8a", 0.125, 0.125, 0.125], ["Co", "16d", 0.5, 0.5, 0.5]]}}, "values": {"volume_Å3_per_atom": 14.55, "density_g_per_cm3": 7.95, "formation_energy_eV_per_atom": -0.323, "band_gap_eV": 0.0, "magnetic_order": "ferromagnetic", "net_spin_moment_μB_per_formula_unit": 0.47, "largest_atomic_spin_moment_μB": 0.3}, "measured": ["Measured at an unlisted temperature: a = 6.933 Å (Journal of Alloys and Compounds 356, 69, 2003; COD 1532069). The relaxed volume is 4.8% larger."], "notes_on_the_results": {"notes": ["Relaxed ZrCo₂: space group Fd-3m, 6 atoms in the primitive cell, 14.55 Å³ per atom, 7.95 g/cm³", "Neighbours: Zr has 12 Co at 2.92 Å and 4 Zr at 3.05 Å. Co has 6 Co at 2.49 Å and 6 Zr at 2.92 Å [icosahedron].", "Formation energy: −0.323 eV per atom, from hcp Zr (space group P6_3/mmc) and ferromagnetic hcp Co (space group P6_3/mmc).", "Magnetism: ferromagnetic, with a net moment of 0.47 μB per formula unit (μ₀M = 0.126 T). The moments within atomic spheres, whose radii are about 0.4 of each atom's shortest bond and so grow with it, are Zr −0.07, Co 0.30 μB.", "Band gap (vdW-DF2): none, so it is a metal. The density of states at the Fermi level, averaged over about 0.1 eV, is 1.34 per eV per atom. Its spin polarisation is 12%, in favour of the majority spin."]}, "run_times": {"this_calculation": ["VASP, vdW-DF2 single point, 12 runs: from 47 s (6 atoms, 7×7×7 k-mesh, light settings) to 7.4 min (12 atoms, 256 k-points, spin-polarised, light settings) on 16 vCPUs, summing to 31 min.", "The learned potential PET-OMat, finite-difference Hessian to precondition DFT's relaxation, 2 runs (6 atoms): 8 to 10 s each on 4 vCPUs (AMD EPYC).", "VASP, vdW-DF2 relaxation, 2 runs (6 atoms, 6×6×6 k-mesh, spin-polarised, 3 steps): 3.1 to 4.6 min each on 16 vCPUs (AMD EPYC).", "VASP, vdW-DF2 single point with band energies (6 atoms, 8×8×8 k-mesh, bands at 68 k-points, spin-polarised): 3.7 min on 16 vCPUs (AMD EPYC).", "Together these used 11 vCPU-hours."]}}